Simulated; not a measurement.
{"formula": "C14H12AgN3O5", "space_group": "P-1", "property": "relaxed structure and formation energy", "method": {"name": "r²SCAN+rVV10", "program": "dft", "known_error": "On molecular and organic crystals with hydrogen in our tests, none with a Hubbard U, it put 14 formation energies 0.1 eV per atom below their measured enthalpies, and made volumes 5% too small, on average. Its competing phases and elements may have used any of our builds. Put on one zero, their energies agreed within 0.13 meV per atom in nine of ten, but about one magnetic run in fifty ended in another state."}, "notes": ["The hull is built from a list of measured and predicted phases of these elements, in the same method. Most of those were relaxed by a learned potential and then loosely by DFT, which in a few left the potential's cell as it was.", "In our tests the cohesive energies of 22 transition metals missed by 0.4 eV per atom on average, and a compound carries its elements' errors in proportion.", "The formation energy leaves out zero-point energy, which matters with so much hydrogen.", "The cohesive energy is relative to free atoms, and not to free molecules.", "An organic compound can lie far above the hull and still keep, since its bonds change only over high barriers.", "The groups are judged by their atoms' distances, and leave out bonds to metals.", "A label such as C1 counts that element's sites, in the structure's order.", "The formation energy is relative to fcc Ag, graphite, O₂ molecules, N₂ molecules and H₂ molecules.", "Our list of phases has no other structure of this formula, so none was compared.", "r²SCAN+rVV10 puts Cu's and Ag's filled d levels too high, so such a compound's gap is typically 0.6 to 1.1 eV too narrow, and can close."], "values": {"formation_energy_eV_per_atom": -0.165, "energy_above_hull_meV_per_atom": 353, "cohesive_energy_eV_per_atom": 4.96, "band_gap_eV": 2.43, "gap_is_direct": false, "least_direct_gap_eV": 2.48, "density_g_per_cm3": 2.02, "volume_Å3_per_atom": 9.65, "magnetic_order": "none", "covalent_groups_of_non_metals_per_formula_unit": {"C14H12N2O2": 1, "NO3": 1}, "dimensions_of_bonding": 0, "is_polar": false, "nearest_neighbours_Å": {"C–H": 1.08, "O–N": 1.24, "C–N": 1.32, "C–O": 1.34, "C–C": 1.36, "Ag–O": 2.19}, "neighbours": {"Ag": "1 O at 2.19 Å and 2 N at 2.29 and 2.31 Å [AgON₂, flat, with angles of 73, 141 and 146°; 1 more O at 2.94 Å]", "C1 and C8": "3 H at 1.09 Å and 1 O at 1.43 to 1.44 Å", "C2 and C10": "1 N at 1.32 Å, 1 O at 1.34 Å and 1 C at 1.41 Å", "C3, C4, C9, C12, C13 and C14": "1 H at 1.08 to 1.09 Å and 2 C at 1.36 to 1.43 Å (C–C–C 118 to 121°)", "C5 and C7": "1 N at 1.35 Å and 2 C at 1.41 to 1.44 Å", "C6 and C11": "3 C at 1.41 to 1.43 Å", "O1 and O4": "2 C at 1.34 to 1.44 Å (117 to 118° apart)", "O2": "1 N at 1.28 Å and 1 Ag at 2.19 Å (N–O–Ag 114°)", "O3 and O5": "1 N at 1.24 Å", "N1 and N2": "2 C at 1.32 to 1.35 Å (119° apart) and 1 Ag at 2.29 to 2.31 Å", "N3": "3 O (2 at 1.24 and 1 at 1.28 Å)", "H1, H2, H3, H4, H5, H6, H7, H8, H9, H10, H11 and H12": "1 C at 1.08 to 1.09 Å"}, "lowest_mixture_of_other_formulas": [{"formula": "C", "share_of_atoms": 0.35}, {"formula": "(NH4)4(CO3)(HCO3)2·H2O", "space_group": "Fmm2", "share_of_atoms": 0.264, "formation_energy_eV_per_atom": -0.915, "structure_is_from": "the Materials Project"}, {"formula": "NH4CH2O2N", "space_group": "Ibam", "share_of_atoms": 0.236, "formation_energy_eV_per_atom": -0.731, "structure_is_from": "the Materials Project"}, {"formula": "(NH4)2CO3·H2O", "space_group": "Pnma", "share_of_atoms": 0.121, "formation_energy_eV_per_atom": -0.855, "structure_is_from": "OQMD"}, {"formula": "Ag", "share_of_atoms": 0.029}], "energy_above_that_mixture_meV_per_atom": 353}, "structure": {"cell": {"a": 6.566, "b": 10.096, "c": 10.567, "alpha": 104.3, "beta": 92.48, "gamma": 94.09}, "sites": [["Ag", "2i", 0.2062, 0.3174, 0.1404], ["C", "2i", 0.1177, 0.675, 0.5061], ["C", "2i", 0.1793, 0.6409, 0.282], ["C", "2i", 0.1974, 0.7839, 0.2954], ["C", "2i", 0.2312, 0.8304, 0.1862], ["C", "2i", 0.2386, 0.5963, 0.0629], ["C", "2i", 0.2534, 0.7373, 0.0654], ["C", "2i", 0.2655, 0.4972, 0.9423], ["C", "2i", 0.252, 0.0336, 0.7224], ["C", "2i", 0.2936, 0.7808, 0.9502], ["C", "2i", 0.2724, 0.2709, 0.8303], ["C", "2i", 0.3078, 0.544, 0.83], ["C", "2i", 0.3221, 0.6871, 0.8364], ["C", "2i", 0.3163, 0.3071, 0.7129], ["C", "2i", 0.3347, 0.4436, 0.7143], ["O", "2i", 0.1408, 0.5838, 0.3811], ["O", "2i", 0.1764, 0.1578, 0.2482], ["O", "2i", 0.2824, 0.0999, 0.4226], ["O", "2i", 0.2504, 0.1409, 0.8402], ["O", "2i", 0.3785, 0.3019, 0.3971], ["N", "2i", 0.1994, 0.5511, 0.1699], ["N", "2i", 0.2495, 0.3628, 0.9409], ["N", "2i", 0.2818, 0.1877, 0.3581], ["H", "2i", -0.0004, 0.7438, 0.4985], ["H", "2i", 0.071, 0.6103, 0.5699], ["H", "2i", 0.1858, 0.8565, 0.3883], ["H", "2i", 0.1334, 0.0437, 0.6505], ["H", "2i", 0.2391, 0.9396, 0.1928], ["H", "2i", 0.2637, 0.7335, 0.5433], ["H", "2i", 0.216, 0.9391, 0.7515], ["H", "2i", 0.3041, 0.89, 0.9561], ["H", "2i", 0.3565, 0.7185, 0.7483], ["H", "2i", 0.3367, 0.2299, 0.6241], ["H", "2i", 0.3719, 0.4743, 0.626], ["H", "2i", 0.4015, 0.034, 0.6808]], "relaxed_in": "r²SCAN+rVV10", "before_relaxation": {"source": "a measured one from the Crystallography Open Database", "space_group": "P-1", "cell": {"a": 6.851, "b": 10.309, "c": 10.729, "alpha": 105.17, "beta": 92.22, "gamma": 92.9}, "sites": [["Ag", "2i", 0.2111, 0.3146, 0.1401], ["C", "2i", 0.1242, 0.6691, 0.5025], ["C", "2i", 0.1713, 0.635, 0.2773], ["C", "2i", 0.1771, 0.7737, 0.2882], ["C", "2i", 0.2094, 0.8164, 0.1822], ["C", "2i", 0.2338, 0.5881, 0.0614], ["C", "2i", 0.2401, 0.7249, 0.063], ["C", "2i", 0.2668, 0.4886, 0.9419], ["C", "2i", 0.2794, 0.0303, 0.7287], ["C", "2i", 0.2793, 0.7641, 0.9488], ["C", "2i", 0.2876, 0.2654, 0.8324], ["C", "2i", 0.3077, 0.5324, 0.8314], ["C", "2i", 0.3116, 0.6722, 0.8377], ["C", "2i", 0.3284, 0.299, 0.7166], ["C", "2i", 0.3388, 0.4321, 0.7181], ["O", "2i", 0.1377, 0.5804, 0.3756], ["O", "2i", 0.1719, 0.1546, 0.2418], ["O", "2i", 0.2569, 0.0994, 0.4147], ["O", "2i", 0.2725, 0.139, 0.844], ["O", "2i", 0.3742, 0.2845, 0.3828], ["N", "2i", 0.1984, 0.5443, 0.1671], ["N", "2i", 0.2584, 0.3565, 0.942], ["N", "2i", 0.2718, 0.1797, 0.3481], ["H", "2i", 0.0239, 0.7303, 0.5002], ["H", "2i", 0.0923, 0.6171, 0.562], ["H", "2i", 0.159, 0.8348, 0.367], ["H", "2i", 0.173, 0.0342, 0.6692], ["H", "2i", 0.2114, 0.908, 0.1877], ["H", "2i", 0.2473, 0.7191, 0.5299], ["H", "2i", 0.2686, 0.9459, 0.7508], ["H", "2i", 0.2828, 0.8549, 0.9506], ["H", "2i", 0.3367, 0.7005, 0.764], ["H", "2i", 0.3477, 0.2327, 0.6414], ["H", "2i", 0.3669, 0.4568, 0.643], ["H", "2i", 0.4013, 0.0383, 0.6893]]}}, "measured": ["Measured at 291 K: a = 6.851 Å, b = 10.309 Å, c = 10.729 Å, α = 105.17°, β = 92.22° and γ = 92.90° (Wan et al., Acta Crystallographica E, 2007; COD 2216249). The relaxed volume is 7.3% smaller. In the measured cell, the relaxed fractional coordinates put every atom but H within 0.21 Å of its measured place, and every H within 0.38 Å. A measured place of H is often rough, above all where it was found with X-rays, which hardly see H and put it too near the atom that it is bonded to."], "notes_on_the_results": {"notes": ["DFT reaches this structure both by itself and after a learned potential has taken the relaxation's first steps. No distortion of lower symmetry was looked for, except any that an order of spins or orbitals brings, so the crystal may be unstable against one.", "Its volume ends 7% smaller than in the measured structure from which it began. The calculation leaves out thermal and zero-point expansion.", "The strongest bonds, judged by their lengths, form separate AgC₁₄O₅N₃H₁₂ groups, and the shortest contact between those is O–H at 2.21 Å. Between atoms other than H it is Ag–C at 3.10 Å.", "No moments survive from a start with parallel spins.", "The band gap is indirect, from the zone-boundary point k = (0.5, −0.5, 0.5) to the zone-boundary point k = (0, 0.5, −0.5). The least direct gap lies at the zone-boundary point k = (0, 0.5, −0.5). Here k is in the reciprocal axes of the conventional cell."]}, "run_times": {"relaxation_and_ground_state": ["The learned potential PET-MAD, first guess at the structure, which DFT may not use (70 atoms): 42 s on 4 vCPUs (Intel Xeon).", "r²SCAN+rVV10 single point, 2 runs (70 atoms, 18 k-points, spin-polarised): 30 to 32 s each on 16 vCPUs (Intel Xeon).", "r²SCAN+rVV10 relaxation, 4 runs (70 atoms): from 23 s (18 k-points, 2 steps) to 63 s (18 k-points, 17 steps) on 16 vCPUs (Intel Xeon), summing to 3.2 min.", "r²SCAN+rVV10 single point with band energies, 2 runs (70 atoms, 18 k-points): 27 s (bands at 29 k-points) and 69 s (bands at 90 k-points) on 16 vCPUs (Intel Xeon).", "Together these used 96 vCPU-minutes."]}}